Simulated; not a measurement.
{"formula": "HgCdTe2", "space_group": "Cm", "property": "refractive index and optical absorption", "method": {"name": "r²SCAN+rVV10 by independent particles, moved to HSE06's gap, without excitons, local fields, phonons or spin–orbit coupling", "program": "dft", "known_error": "In our test on PbTe, whose gap spin–orbit coupling nearly closes, this method falsely made it a solar cell of 28% efficiency."}, "notes": ["The remaining notes are on the crystal's structure and ground state.", "The ground state's two gaps alone don't show whether spin–orbit coupling has inverted the bands.", "With spin–orbit coupling a gap in r²SCAN+rVV10 is usually too narrow, unless the bands are inverted, so it needn't be nearer the real one than the gap without."], "caution": "Some of these results are doubtful; see the notes after them.", "structure": {"cell": {"a": 17.09, "b": 4.605, "c": 7.965, "beta": 117.7}, "sites": [["Hg", "2a", 0, 0, 0], ["Hg", "2a", 0.25, 0, 0.5845], ["Cd", "2a", 0.4999, 0, 0.4989], ["Cd", "2a", 0.7499, 0, 0.0842], ["Te", "2a", 0.1871, 0, 0.1875], ["Te", "2a", 0.437, 0, 0.77], ["Te", "2a", 0.6866, 0, 0.688], ["Te", "2a", 0.9367, 0, 0.271]], "relaxed_in": "r²SCAN+rVV10", "starting_structure": "a calculated one from the Alexandria database"}, "values": {"refractive_index_at_long_wavelengths": 3.03, "electronic_permittivity": 9.16, "refractive_index_at_589_nm": 3.21, "refractive_index_at_589_nm_by_polarisation": {"at 16° from a": 3.19, "at 11° from c": 3.21, "along b": 3.24}, "birefringence_at_long_wavelengths": 0.022, "birefringence_at_589_nm": 0.045, "abbe_number": null, "onset_of_direct_absorption_at_1_per_μm_eV": 0.78, "onset_above_band_gap_eV": 0.06, "onset_of_direct_absorption_at_10_per_μm_eV": 2.29, "direct_absorption_at_589_nm_per_μm": 8.6, "efficiency_of_an_ideal_solar_cell_0.5_μm_thick_by_direct_absorption_percent": 22.6}, "ground_state": {"method": "r²SCAN+rVV10", "program": "dft", "energy_above_hull_meV_per_atom": 9, "magnetic_order": "none"}, "notes_on_the_results": {"notes": ["Spin–orbit coupling takes much of HSE06's gap, so this spectrum, which lacks it, may be far from the real one.", "Every transition is moved up by 0.40 eV, which makes the least direct gap 0.72 eV, as in HSE06. That is also its band gap.", "The transition across r²SCAN+rVV10's least direct gap, at Γ, is allowed: its Kane energy 2|p|²/m is 7.03 eV, as a mean over polarisations. That is summed over the 2 transitions within about 0.03 eV of the lowest. Another strong transition lies only 0.09 eV higher, and isn't counted.", "Some polarisation reaches 1 per μm at 0.75 eV, and at 0.84 eV all of them do, a spread of 0.09 eV. The first polarisation lies along b and the last perpendicular to the bc plane, 90° apart.", "Up to 8 eV, the mean ε₂, smoothed, has peaks of 11 at 4.0 eV and 12 at 5.9 eV.", "Light of 589 nm lies above the direct gap, so the index there is the real part of a complex one, which we haven't tested and which can change fast with the wavelength. The mean index rises by 0.3580 from 656 to 486 nm, for an Abbe number of 6.2, which doesn't count, since the crystal absorbs at or near those wavelengths.", "Sunlight (AM1.5G) offers 59.5 mA/cm² above the band gap of 0.72 eV, of which a film 500 nm thick on a mirror, with no reflection at its front, absorbs 55.6. With only the radiative loss of a perfect absorber with that gap, a film's efficiency would be 22.6%. That is as uncertain as the absorption near the edge.", "The shift exceeds the gap that it corrects, so the strength of the absorption near the edge is uncertain. If p, d or f levels of Hg and Te form a band edge, spin–orbit coupling mixes them, which can shrink the spread between polarisations.", "Spin–orbit coupling, which is left out, narrows the least direct gap by 0.30 eV, and may move the onsets by as much. The absorption at 589 nm could then be much stronger. A solar cell's efficiency could be far from this one.", "Spin–orbit coupling may invert these bands, which would make this spectrum's edge false.", "The onsets share the error of HSE06's gap. In our tests on 27 semiconductors to which it gave under 1 eV, HSE06 missed the measured gap by 0.2 eV on average.", "The remaining notes are on the crystal's structure and ground state.", "Another structure of this formula, one from the Materials Project in space group R3m, lies 5 meV per atom below the crystal.", "In r²SCAN+rVV10, a gap as narrow as this crystal's is often half the real one, or less."]}, "run_times": {"this_property": ["HSE06 single point (8 atoms, 72 k-points): 30 s on 16 vCPUs (AMD EPYC).", "r²SCAN+rVV10 single point with independent-particle optics, 2 runs (8 atoms, 135 k-points): 55 s (1 k-point for the optics, 12 empty bands) and 17 min (48 empty bands) on 4 vCPUs (AMD EPYC).", "Together these used 78 vCPU-minutes."]}}